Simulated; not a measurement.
{"formula": "Zr4CoGe3", "space_group": "Pm", "property": "relaxed structure and formation energy", "method": {"name": "r²SCAN", "program": "dft", "known_error": "On magnetic metals in our tests, it missed measured formation enthalpies by 0.08 eV per atom and volumes by 2% on average. Its competing phases and elements may have used any of our builds. Put on one zero, their energies agreed within 0.13 meV per atom in nine of ten, but about one magnetic run in fifty ended in another state."}, "notes": ["A learned potential took the relaxation's first steps, and DFT finished it. No distortion of lower symmetry was looked for, except any that an order of spins or orbitals brings, so the crystal may be unstable against one.", "The hull is built from a list of measured and predicted phases of these elements, in the same method. Most of those were relaxed by a learned potential and then loosely by DFT, which in a few left the potential's cell as it was.", "In our tests the cohesive energies of 22 transition metals missed by 0.4 eV per atom on average, and a compound carries its elements' errors in proportion.", "The states at the Fermi level are averaged over about 0.1 eV.", "A label such as Zr1 counts that element's sites, in the structure's order.", "The formation energy is relative to ω-Zr (lower in r²SCAN than its usual form), ferromagnetic fcc Co (lower in r²SCAN than its usual form) and diamond Ge.", "Our list of phases has no other structure of this formula, so none was compared.", "r²SCAN puts the magnetic metals Cr, Fe and Co too low in energy beside many of their compounds, so one that has been made can seem unstable, most of all where that element is among its competing phases. In our tests, the formation energies of CoSb, Co₂P, Zr₂Co, HfCo₂, FeGe, FeSi and Cr₃Si lay about 0.1 to 0.2 eV per atom above measured ones, but those of Pt's alloys with Cr or Fe (CrPt₃, FePt, FePt₃ and Fe₃Pt) lay about as far below.", "r²SCAN can give a metal moments that are too large, or that the real one lacks, and can choose the wrong order."], "structure": {"cell": {"a": 5.396, "b": 3.82, "c": 7.158, "beta": 90.2}, "sites": [["Zr", "1a", 0, 0, 0], ["Zr", "1a", 0.2568, 0, 0.513], ["Zr", "1b", 0.5045, 0.5, 0.8498], ["Zr", "1b", 0.7435, 0.5, 0.3752], ["Co", "1a", 0.7291, 0, 0.6412], ["Ge", "1a", 0.5265, 0, 0.1338], ["Ge", "1b", 0.0058, 0.5, 0.7225], ["Ge", "1b", 0.2218, 0.5, 0.2304]], "relaxed_in": "r²SCAN", "before_relaxation": {"source": "a calculated one from the Open Quantum Materials Database", "space_group": "Pm", "cell": {"a": 5.409, "b": 3.847, "c": 7.11, "beta": 90.08}, "sites": [["Zr", "1a", 0, 0, 0], ["Zr", "1a", 0.2567, 0, 0.5147], ["Zr", "1b", 0.5034, 0.5, 0.8437], ["Zr", "1b", 0.7365, 0.5, 0.3797], ["Co", "1a", 0.734, 0, 0.6417], ["Ge", "1a", 0.5248, 0, 0.1326], ["Ge", "1b", 0.004, 0.5, 0.7225], ["Ge", "1b", 0.2161, 0.5, 0.2325]]}}, "values": {"formation_energy_eV_per_atom": -0.727, "energy_above_hull_meV_per_atom": 88, "cohesive_energy_eV_per_atom": 5.62, "band_gap_eV": 0.0, "states_at_fermi_level_per_eV_per_atom": 0.57, "unenhanced_sommerfeld_coefficient_mJ_per_K2_per_mol_of_atoms": 1.33, "density_g_per_cm3": 7.22, "volume_Å3_per_atom": 18.44, "magnetic_order": "antiferromagnetic", "kind_of_order_is_decided_in_this_method": true, "net_moment_μB_per_formula_unit": 0.0, "dimensions_of_bonding": 3, "is_polar": true, "nearest_neighbours_Å": {"Co–Ge": 2.49, "Ge–Ge": 2.62, "Zr–Co": 2.7, "Zr–Ge": 2.73}, "neighbours": {"Zr1": "6 Ge at 2.73 to 2.99 Å, 1 Co at 2.95 Å and 10 Zr at 3.45 to 3.92 Å", "Zr2": "2 Co at 2.71 and 3.00 Å, 5 Ge (2 at 2.78, 2 at 2.79 and 1 at 3.08 Å) and 10 Zr at 3.35 to 3.92 Å", "Zr3 and Zr4": "2 Co at 2.70 to 2.71 Å, 5 Ge at 2.78 to 3.13 Å and 7 Zr at 3.35 to 3.64 Å", "Co": "2 Ge at 2.49 Å and 7 Zr at 2.70 to 3.00 Å", "Ge1 and Ge3": "2 Ge at 2.62 Å and 7 Zr at 2.73 to 3.13 Å", "Ge2": "2 Co at 2.49 Å (100° apart) and 7 Zr at 2.76 to 2.86 Å"}, "shortest_distances_of_other_pairs_Å": {"Co–Co": 3.82}, "lowest_mixture_of_other_formulas": [{"formula": "Zr3Ge2", "space_group": "P4/mbm", "share_of_atoms": 0.625, "formation_energy_eV_per_atom": -0.894, "structure_is_by_analogy": true}, {"formula": "ZrCoGe", "space_group": "Pnma", "share_of_atoms": 0.375, "formation_energy_eV_per_atom": -0.682, "structure_is_from": "the Materials Project"}], "energy_above_that_mixture_meV_per_atom": 88}, "run_times": {"relaxation_and_ground_state": ["The learned potential PET-OMat, first guess at the structure, which DFT may not use (8 atoms): 13 s on 4 vCPUs (AMD EPYC).", "r²SCAN single point, 2 runs (8 atoms): 30 s (72 k-points, spin-polarised) and 34 s (280 k-points, light settings) on 4 vCPUs (Intel Xeon).", "r²SCAN single point, 14 runs (spin-polarised): from 10 s (8 atoms, 300 k-points, light settings) to 43 s (8 atoms, 600 k-points) on 16 vCPUs, summing to 5.6 min.", "r²SCAN relaxation, 2 runs (spin-polarised): 86 s (8 atoms, 280 k-points, 6 steps) and 1.8 min (16 atoms, 144 k-points, 5 steps) on 16 vCPUs (Intel Xeon).", "r²SCAN single point with band energies (16 atoms, 300 k-points, bands at 222 k-points, spin-polarised): 2.3 min on 16 vCPUs (Intel Xeon).", "Together these used 3.0 vCPU-hours."]}}